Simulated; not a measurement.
{"formula": "TaFeIrGa", "space_group": "F-43m", "property": "magnetocrystalline anisotropy and orbital moments", "method": {"name": "r²SCAN with spin–orbit coupling, in the projected form, by second variation, summed by tetrahedra", "program": "dft", "known_error": "On 20 ferromagnetic metals in our tests, given their measured structures and orders, it had the measured easy direction for 16 and the anisotropy constant within a factor of two for 10, but another order can reverse its sign. r²SCAN has no unique form for spins that can tilt. On 60 random magnets with small cells, in the DFT code but with smearing, older PAW data and coarser k-meshes, the spin–orbit part in its multicollinear form, which we trust less, differed from the projected form's by a median of 21%, and had the other sign for 6. In the projected form, second variation came within 10% of self-consistent runs for 56 of the 58 of those that had both."}, "notes": ["With so heavy an element, second variation can be a third off a self-consistent result.", "The anisotropy is for 0 K, and includes the dipolar energy. We haven't tested the orbital moments against measurements.", "The remaining notes are on the crystal's structure and ground state.", "r²SCAN puts the magnetic metals Cr, Fe and Co too low in energy beside many of their compounds, so one that has been made can seem unstable, most of all where that element is among its competing phases.", "r²SCAN can give a metal moments that are too large, or that the real one lacks, and can choose the wrong order."], "caution": "The crystal's structure or ground state is in some doubt; see the notes after the results.", "values": {"anisotropy_constant_MJ_per_m3": -3.8, "anisotropy_energy_meV_per_magnetic_atom": -1.4, "easy_plane_at_right_angles_to": "c", "direction_is_clear_of_the_k_point_error": true, "orbital_moments_μB": {"spins along c": {"Fe": 0.055, "Ir": 0.03}, "spins along a": {"Fe": 0.041, "Ir": 0.009}}}, "structure": {"cell": {"a": 6.121}, "sites": [["Ta", "4a", 0, 0, 0], ["Fe", "4c", 0.25, 0.25, 0.25], ["Ir", "4d", 0.75, 0.75, 0.75], ["Ga", "4b", 0.5, 0.5, 0.5]], "relaxed_in": "r²SCAN", "starting_structure": "a calculated one from the Open Quantum Materials Database"}, "ground_state": {"method": "r²SCAN", "program": "dft", "energy_above_hull_meV_per_atom": 20, "magnetic_order": "antiferromagnetic"}, "notes_on_the_results": {"notes": ["In the calculated order, spins are opposed in 2/3 of the Fe–Fe pairs at 4.33 Å and in none at 6.12 Å. The real crystal's pattern can be another.", "Spin–orbit coupling is added to the collinear state by second variation. In r²SCAN the spin moments within atomic spheres are Fe ±2.08, Ir ±0.12 μB.", "The spins lie in the plane at right angles to c. Along c they cost 1.36 meV per magnetic atom more, so K = −3.80 MJ/m³, to within about 0.16 from the k-points and how they are summed. The order has less symmetry than the crystal, and this is for the domain whose spins are reversed by the shortest step along [011] and kept by that along [110].", "In meV per magnetic atom, the energy along a less that along c is made of −1.28 from spin–orbit coupling in second variation with smearing, −0.06 from removing the smearing and −0.01 from the dipolar fields between the atoms (without a sample's shape). Half the change in each element's spin–orbit energy is Ta −0.17, Fe +0.18, Ir −1.08, Ga +0.04. That splits what two elements cause together equally between them, and would add up to the first part if second order were exact.", "Orbital moments are means over a site's atoms, projected on orthogonalised (Löwdin) atomic orbitals, in second variation, and positive where parallel to the atom's spin.", "The dipolar part is summed over the spin density of the run without spin–orbit coupling. It leaves out each atom's field on itself, taking an atom to be all the points that lie nearest to it.", "In its projected form, r²SCAN sees the spin density only along the direction that is being tested, so a tilt of the spins away from that direction has no exchange field.", "The finest k-mesh has 3,456 points. The directions' energies are summed on it by tetrahedra, which have no smearing but converge more slowly with the k-mesh. The density, the spin and orbital moments and the elements' shares have a Gaussian smearing of 0.1 eV. The PAW data and the cutoff, of 627 eV, are the defaults of the DFT code.", "The remaining notes are on the crystal's structure and ground state.", "In its magnetic order, a distortion strains the crystal by up to 0.9%, which is averaged out in the structure that is given."]}, "run_times": {"this_property": ["r²SCAN single point (8 atoms, 432 k-points, spin-polarised): 25 s on 4 vCPUs (AMD EPYC).", "NumPy and SciPy, dipolar sum over the spin density: 2 s on 4 vCPUs (AMD EPYC).", "r²SCAN single point with force-theorem magnetic anisotropy, continued from the converged state (8 atoms, 432 k-points, 3,456-point k-mesh for the non-self-consistent bands, spin-polarised): 4.1 min on 4 vCPUs (AMD EPYC).", "Together these used 18 vCPU-minutes."]}}